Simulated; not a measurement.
{"formula": "Ta4FeSi", "space_group": "P4/mcc", "property": "plasma frequency and Fermi velocity", "method": {"name": "r²SCAN", "program": "The DFT code and BoltzTraP2 26.3.1", "known_error": "In our tests on 28 metals, its plasma frequencies missed the measured ones by 13% in the median and were mostly too high, most of all in the magnets Fe and FeSn, at 1.7 and 2.6 times the measured."}, "notes": ["BoltzTraP2 interpolated the bands from 936 irreducible k-points. The sums over the Fermi surface are at 300 K, without spin–orbit coupling. The plasma frequency is Drude's, unscreened. All electrons are taken to have one mean free path λ, which isn't calculated. Correlations that make electrons heavier are left out.", "These are the figures of the magnetic order that is given, and can change much with that order.", "The remaining notes are on the crystal's structure and ground state.", "r²SCAN puts the magnetic metals Cr, Fe and Co too low in energy beside many of their compounds, so one that has been made can seem unstable, most of all where that element is among its competing phases.", "r²SCAN can give a metal moments that are too large, or that the real one lacks, and can choose the wrong order."], "values": {"plasma_frequency_eV": 1.8, "rms_fermi_velocity_1e5_m_per_s": 1.68, "resistivity_times_mean_free_path_1e-16_ohm_m2": 29.2, "lowest_plasma_frequency_eV": 1.59, "highest_plasma_frequency_eV": 2.17, "resistivity_times_mean_free_path_along_best_axis_1e-16_ohm_m2": 27.6, "resistivity_times_mean_free_path_along_worst_axis_1e-16_ohm_m2": 30.1}, "structure": {"cell": {"a": 6.223, "c": 4.95}, "sites": [["Ta", "8m", 0.154, 0.333, 0], ["Fe", "2a", 0, 0, 0.25], ["Si", "2c", 0.5, 0.5, 0.25]], "relaxed_in": "r²SCAN", "starting_structure": "a calculated one, made by putting other elements into a structure from the Materials Project or the Crystallography Open Database and relaxing it with the learned potential PET-OMat"}, "ground_state": {"method": "r²SCAN", "program": "dft", "energy_above_hull_meV_per_atom": 43, "magnetic_order": "antiferromagnetic"}, "notes_on_the_results": {"notes": ["The plasma frequency is 1.59 eV in the ab plane and 2.17 along c, with a root mean square of 1.80. On their own k-mesh, these sums have 0.70 states per eV and atom at the Fermi level.", "The resistivity times λ is 30.1 × 10⁻¹⁶ Ω m² in the ab plane and 27.6 along c, with a harmonic mean of 29.2."]}, "run_times": {"this_property": ["r²SCAN single point with band energies, 12 runs (24 atoms, 224 k-points, spin-polarised): from 56 s (bands at 33 k-points) to 3.0 min (bands at 320 k-points) on 16 vCPUs (AMD EPYC), summing to 23 min.", "BoltzTraP2, band interpolation and Boltzmann transport, 5 runs (24 atoms): from 4 s (28 bands, 33 irreducible k-points) to 14 s (30 bands, 936 irreducible k-points) on 4 vCPUs (Intel Xeon), summing to 32 s.", "Together these used 6.2 vCPU-hours."]}}